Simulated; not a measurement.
{"formula": "Ca3Sm2UP6", "space_group": "C2/m", "property": "effective masses", "method": {"name": "r²SCAN without spin–orbit coupling or phonons, as the bare bands' conductivity masses, averaged over each edge's carriers at 300 K", "program": "Our DFT code and BoltzTraP2 26.3.1"}, "notes": ["A carrier's mass is the harmonic mean over directions.", "The distance to the next band is the least at one k-point, among the states within 0.1 eV of the edge.", "Real 4f levels, which are left out, can lie within the gap, and then take the place of a band edge.", "In reality an actinide's 5f bands are much changed by spin–orbit coupling and by correlation, which are left out, so the figures for any edge that is made of them are only a rough guide.", "Coordinates of k are in the reciprocal axes of the conventional cell.", "The remaining notes are on the crystal's structure and ground state.", "Sm is calculated as trivalent, with its 4f electrons held in the core, so their moment and levels are left out. Its PAW file is pslibrary's, regenerated with an added f projector that was set by agreement with VASP.", "Sm's empty 4f level may really lie below the conduction band, and narrow the gap.", "The ground state's values with spin–orbit coupling are our DFT code's without it, plus the changes that VASP finds in r²SCAN, since our DFT code can't add it with our PAW files that hold 4f electrons in the core."], "caution": "Some of these results are doubtful; see the notes after them.", "values": {"electron_mass_mₑ": 7.1, "electron_masses_by_direction_mₑ": {"along b": 5.9, "along [10−1]": 7.6, "along [101]": 8.1}, "electron_density_of_states_mass_mₑ": 8.4, "effective_density_of_conduction_states_at_300_K_per_cm3": 6.1e+20, "conduction_bottom_at": "near k = (0.64, 0, −0.34)", "distance_to_the_next_conduction_band_eV": 0.13, "hole_mass_mₑ": 1.1, "hole_masses_by_direction_mₑ": {"at 8° from the normal to the bc plane": 0.67, "along b": 1.3, "at 8° from c": 1.8}, "hole_density_of_states_mass_mₑ": 2.3, "effective_density_of_valence_states_at_300_K_per_cm3": 8.9e+19, "valence_top_at": "zone-boundary point k = (0, 1, 0.5)", "distance_to_the_next_valence_band_eV": 0.19}, "structure": {"cell": {"a": 7.082, "b": 12.257, "c": 7.085, "beta": 109.53}, "sites": [["Ca", "2a", 0, 0, 0], ["Ca", "4g", 0, 0.33, 0], ["Sm", "4h", 0, 0.1663, 0.5], ["U", "2d", 0, 0.5, 0.5], ["P", "4i", 0.2658, 0, 0.7292], ["P", "8j", 0.2338, 0.3434, 0.7326]], "relaxed_in": "r²SCAN", "starting_structure": "a calculated one from the Alexandria database"}, "ground_state": {"method": "r²SCAN", "program": "our DFT code", "energy_above_hull_meV_per_atom": 34, "magnetic_order_without_4f_moments": "none"}, "notes_on_the_results": {"notes": ["The conduction band comes within 0.02 eV of its bottom at the zone-boundary point k = (0, 1, 0.5) too.", "HSE06 puts the conduction bottom at zone-boundary point k = (0, 1, 0), so the electrons' masses may differ from these.", "Spin–orbit coupling, which is left out, may take much of so narrow a gap or invert it, which would make these masses false.", "The remaining notes are on the crystal's structure and ground state.", "At its size, the gap in r²SCAN is typically 20 to 40% too narrow, by our tests, and can be under half the real one."], "on_the_method": {"known_error": "We have no test on bands as narrow as its electrons', whose masses depend strongly on the functional, and whose real carriers often hop as small polarons."}}, "run_times": {"this_property": ["Our DFT code, r²SCAN single point with band energies, 5 runs (12 atoms, 84 k-points): from 11 s (bands at 60 k-points) to 30 s (bands at 294 k-points) on 16 vCPUs, summing to 79 s.", "Our DFT code, r²SCAN single point with band energies (12 atoms, 84 k-points, bands at 1 k-point): 38 s on 4 vCPUs (Intel Xeon).", "BoltzTraP2, band interpolation and Boltzmann transport (12 atoms, 10 bands, 583 irreducible k-points): 9 s on 4 vCPUs (AMD EPYC).", "Together these used 24 vCPU-minutes."]}}